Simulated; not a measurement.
{"formula": "TaPtCu", "space_group": "P-6m2", "property": "relaxed structure and formation energy", "method": {"name": "r²SCAN", "program": "dft", "known_error": "On alloys and other crystals with few anions or none in our tests, it missed measured formation enthalpies by 0.05 eV per atom and volumes by 1.5% on average. Its competing phases and elements may have used any of our builds. Put on one zero, their energies agreed within 0.13 meV per atom in nine of ten, but about one magnetic run in fifty ended in another state."}, "notes": ["A learned potential took the relaxation's first steps, and DFT finished it. No distortion of lower symmetry was looked for, except any that an order of spins or orbitals brings, so the crystal may be unstable against one.", "The values with spin–orbit coupling rest on a further run, with no atom moved. All the others leave it out.", "The hull is built from a list of measured and predicted phases of these elements, in the same method. Most of those were relaxed by a learned potential and then loosely by DFT, which in a few left the potential's cell as it was.", "In our tests the cohesive energies of 22 transition metals missed by 0.4 eV per atom on average, and a compound carries its elements' errors in proportion.", "The states at the Fermi level are averaged over about 0.1 eV.", "The formation energy is relative to bcc Ta, fcc Pt and fcc Cu.", "Our list of phases has no other structure of this formula, so none was compared."], "structure": {"cell": {"a": 4.338, "c": 2.72}, "sites": [["Ta", "1a", 0, 0, 0], ["Pt", "1d", "1/3", "2/3", 0.5], ["Cu", "1f", "2/3", "1/3", 0.5]], "relaxed_in": "r²SCAN", "before_relaxation": {"source": "a calculated one from the Alexandria database", "space_group": "P-6m2", "cell": {"a": 4.373, "c": 2.742}, "sites": [["Ta", "1a", 0, 0, 0], ["Pt", "1d", "1/3", "2/3", 0.5], ["Cu", "1f", "2/3", "1/3", 0.5]]}}, "values": {"formation_energy_eV_per_atom": -0.415, "energy_above_hull_meV_per_atom": 50, "cohesive_energy_eV_per_atom": 6.26, "band_gap_eV": 0.0, "states_at_fermi_level_per_eV_per_atom": 0.55, "unenhanced_sommerfeld_coefficient_mJ_per_K2_per_mol_of_atoms": 1.29, "density_g_per_cm3": 16.47, "volume_Å3_per_atom": 14.77, "magnetic_order": "none", "formation_energy_with_spin_orbit_eV_per_atom": -0.416, "band_gap_with_spin_orbit_eV": 0.0, "states_at_fermi_level_with_spin_orbit_per_eV_per_atom": 0.52, "dimensions_of_bonding": 3, "is_polar": false, "nearest_neighbours_Å": {"Pt–Cu": 2.5, "Ta–Ta": 2.72}, "neighbours": {"Ta": "2 Ta at 2.72 Å, 6 Pt at 2.85 Å and 6 Cu at 2.85 Å", "Pt": "3 Cu at 2.50 Å, 2 Pt at 2.72 Å and 6 Ta at 2.85 Å", "Cu": "3 Pt at 2.50 Å, 2 Cu at 2.72 Å and 6 Ta at 2.85 Å"}, "lowest_mixture_of_other_formulas": [{"formula": "TaPt2Cu", "space_group": "Pmmn", "share_of_atoms": 0.533, "formation_energy_eV_per_atom": -0.642, "structure_is_from": "OQMD"}, {"formula": "Ta3Pt", "space_group": "Pm-3n", "share_of_atoms": 0.267, "formation_energy_eV_per_atom": -0.46, "structure_is_by_analogy": true}, {"formula": "Cu", "share_of_atoms": 0.2}], "energy_above_that_mixture_meV_per_atom": 50}, "notes_on_the_results": {"notes": ["No lower state came from starting with parallel or opposed spins."]}, "run_times": {"relaxation_and_ground_state": ["The learned potential PET-MAD, first guess at the structure, which DFT may not use (3 atoms): 12 s on 4 vCPUs (AMD EPYC).", "r²SCAN single point, 10 runs: from 7 s (3 atoms, 243 k-points, spin-polarised) to 27 s (6 atoms, 416 k-points, spin-polarised, light settings) on 4 vCPUs (Intel Xeon), summing to 2.0 min.", "r²SCAN relaxation, 2 runs (3 atoms): 15 s (1,134 k-points, 5 steps) and 37 s (5,400 k-points, 4 steps) on 4 vCPUs (Intel Xeon).", "r²SCAN single point with band energies (3 atoms, 1,134 k-points, bands at 363 k-points): 22 s on 4 vCPUs (Intel Xeon).", "r²SCAN single point with density of states (3 atoms, 3,549 k-points): 28 s on 4 vCPUs (Intel Xeon).", "r²SCAN+SOC single point with density of states (3 atoms, 3,549 k-points): 14 s on 16 vCPUs (AMD EPYC).", "Together these used 19 vCPU-minutes."]}}